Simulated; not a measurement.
{"formula": "Ba2SrBi2", "space_group": "Cmc2_1", "property": "lattice thermal conductivity", "of": {"temperature_K": 300}, "method": {"name": "the phonons' Boltzmann equation with three-phonon, four-phonon and isotope scattering, and wave-like tunnelling between branches, on forces from r²SCAN+rVV10", "program": "The DFT code, phono3py 4.13 and FourPhonon 1.3, with our own scripts for the force constants", "known_error": "In our test of r²SCAN near 300 K on 44 crystals that are bonded in three dimensions, it lay typically 13% above single crystals' measured values and 50% above polycrystals', and one in ten was off by a factor of 2."}, "notes": ["Ba and Sr are ordered here on sites with like surroundings, over which a real sample may mix them at random. The conductivity is the ordered model's. Scattering by disorder is left out, so the disordered alloy's may be several times lower, above all where it mixes unlike masses.", "The conductivity is a mean over directions, for the perfect lattice as it is at 0 K, whether or not that survives to this temperature.", "The force constants were fitted to the forces in 142 randomly displaced supercells, with Born charges found by perturbation theory with r²SCAN.", "The strongest bonds set the cubic forces' share, which says little of a loosely held atom.", "The carriers' medians are weighted by the heat that each mode carries, and that of the free path needn't be the product of the other two. These medians follow whichever modes still carry the heat, so more scattering can raise them.", "Branches are counted from the lowest at each wavevector.", "The phonons' mesh has 810 wavevectors, and a listed mode's share of the heat is that of all its equivalent wavevectors together. The modes nearest Γ also stand for the longer waves that the mesh misses, so their shares, and those of the lowest frequencies, depend on the mesh.", "Tunnelling between branches is in the conductivity, and is left out of the shares of the heat and of the medians.", "An element's sites are numbered in the order in which the structure lists them.", "Wavevectors q are in the reciprocal axes of the conventional cell. After ≡ comes the shortest equivalent one.", "The vibrations are calculated without spin–orbit coupling, which can shift them with such heavy atoms.", "The remaining notes are on the crystal's structure and ground state.", "Without spin–orbit coupling, the gap in r²SCAN+rVV10 of a compound of Pb, Bi or Po can be far wider than the real one, as it is in PbTe and Bi₂Te₃.", "With spin–orbit coupling a gap in r²SCAN+rVV10 is usually too narrow, so it needn't be nearer the real one than the gap without."], "values": {"conductivity_W_per_m_K": 0.59, "conductivity_by_axis_W_per_m_K": {"a": 0.72, "b": 0.51, "c": 0.54}, "isotopically_pure_conductivity_W_per_m_K": 0.59, "conductivity_in_100_nm_grains_W_per_m_K": 0.46, "conductivity_by_axis_within_one_100_nm_grain_W_per_m_K": {"a": 0.57, "b": 0.38, "c": 0.44}, "frequency_below_which_heat_is_carried_in_100_nm_grains_cm-1": {"50%": 23, "90%": 64}, "percent_of_heat_by_the_lowest_three_branches_in_100_nm_grains": 68, "lattice_thermal_diffusivity_mm2_per_s": 0.66, "isochoric_heat_capacity_MJ_per_m3_K": 0.9, "heat_carriers": {"median_free_path_nm": 18, "median_speed_km_per_s": 1.3, "median_lifetime_ps": 11, "percent_of_heat_capacity_that_carries_half_the_heat": 0.92}, "frequency_below_which_heat_is_carried_cm-1": {"50%": 20, "90%": 54}, "percent_of_heat_by_frequency_cm-1": {"0 to 10": 18, "10 to 20": 34, "20 to 30": 19, "30 to 40": 11, "40 to 50": 6, "50 to 60": 3, "60 to 70": 2, "70 to 80": 2, "over 80": 4}, "percent_of_heat_by_branch": {"1": 29, "2": 22, "3": 24, "4": 4, "5": 3, "6": 4, "7 to 30": 14}, "modes_that_carry_the_most_heat": [{"branch": 3, "at": "q = (1/15, 0, 0)", "equivalent_wavevectors": 2, "frequency_cm-1": 12, "speed_km_per_s": 2.9, "lifetime_ps": 45, "percent_of_heat": 2.6}, {"branch": 3, "at": "q = (0, 1/3, 1/9)", "equivalent_wavevectors": 4, "frequency_cm-1": 17, "speed_km_per_s": 2.4, "lifetime_ps": 30, "percent_of_heat": 2.5}, {"branch": 1, "at": "q = (0, 1/3, 0)", "equivalent_wavevectors": 2, "frequency_cm-1": 8, "speed_km_per_s": 1.3, "lifetime_ps": 130, "percent_of_heat": 2.4}, {"branch": 1, "at": "q = (0, 0, 1/9)", "equivalent_wavevectors": 2, "frequency_cm-1": 6, "speed_km_per_s": 1.3, "lifetime_ps": 190, "percent_of_heat": 2.4}, {"branch": 3, "at": "q = (1/15, 0, 1/9)", "equivalent_wavevectors": 4, "frequency_cm-1": 17, "speed_km_per_s": 2.8, "lifetime_ps": 23, "percent_of_heat": 2.3}, {"branch": 1, "at": "q = (1/15, 0, 0)", "equivalent_wavevectors": 2, "frequency_cm-1": 7, "speed_km_per_s": 1.8, "lifetime_ps": 100, "percent_of_heat": 2.1}, {"branch": 2, "at": "q = (1/15, 1/3, 1/9)", "equivalent_wavevectors": 8, "frequency_cm-1": 12, "speed_km_per_s": 1.4, "lifetime_ps": 39, "percent_of_heat": 2.1}, {"branch": 3, "at": "q = (0, 1/3, 0)", "equivalent_wavevectors": 2, "frequency_cm-1": 14, "speed_km_per_s": 2.5, "lifetime_ps": 31, "percent_of_heat": 2.0}], "heat_capacity_weighted_anharmonic_linewidth_percent_of_frequency": 3.2, "cubic_forces_at_classical_thermal_displacements_percent_of_harmonic": 20, "four_phonon_percent_of_heat_carrying_phonons_scattering": 9, "tunnelling_percent_of_conductivity": 13}, "structure": {"cell": {"a": 5.279, "b": 19.91, "c": 8.606}, "sites": [["Ba", "4a", 0, 0.0363, 0], ["Ba", "4a", 0, 0.2001, 0.3322], ["Sr", "4a", 0, 0.4014, 0.1591], ["Bi", "4a", 0, 0.1819, 0.7616], ["Bi", "4a", 0, 0.4365, 0.7822]], "relaxed_in": "r²SCAN+rVV10", "starting_structure": "a calculated one from the Alexandria database"}, "ground_state": {"method": "r²SCAN+rVV10", "program": "dft", "energy_above_hull_meV_per_atom": 34, "magnetic_order": "none"}, "notes_on_the_results": {"notes": ["The conductivity would be 9% higher without four-phonon scattering, and 1% lower in the relaxation-time approximation.", "Our own correction for the longest sound waves, which phono3py's mesh samples poorly, gives 11% of the conductivity.", "The grains' walls are taken to scatter every phonon. The conductivity in grains includes 0.08 W/(m K) of tunnelling, which was calculated again with the walls' scattering added to the modes' widths. The values by axis within one grain include tunnelling.", "Tunnelling isn't calculated again for the mean values without four-phonon scattering and with one isotope of each element, but is held at 0.08 W/(m K).", "By the fitted force constants, the lowest optical mode at Γ is 35 cm⁻¹, moving the atoms mostly along b, with 65% of its kinetic energy on Bi (36% on Bi2 and 29% on Bi1), 25% on Ba (24% on Ba2) and 10% on Sr; and the lowest mode of the waves that double the cell, at q = (1, 0, 1/2) ≡ (0, 1, 1/2), is 11 cm⁻¹, with 49% of its kinetic energy on Bi (33% on Bi1 and 15% on Bi2) and 42% on Ba (31% on Ba2 and 11% on Ba1). Under 40 cm⁻¹ the fit can be off by tens of cm⁻¹, and can hide a weak instability. A mode can be low because its atoms are heavy, so these shares needn't show which atom is held most loosely.", "A separate calculation of its harmonic spectrum, by frozen waves, found no imaginary mode at its own wavevectors."]}, "run_times": {"this_property": ["Drawing of randomly displaced supercells: 1 s on 4 vCPUs (Intel Xeon).", "r²SCAN+rVV10 single point, 144 runs: from 8 s (50 atoms, 2 k-points) to 36 s (50 atoms, 8 k-points) on 16 vCPUs, summing to 42 min.", "r²SCAN+rVV10 single point, 2 runs (30 atoms, 4 k-points): 26 to 27 s each on 4 vCPUs (AMD EPYC).", "r²SCAN DFPT permittivity and Born charges with their ground state (10 atoms, 48 k-points, 162-point k-mesh for the density and further k-points of its own for the field's response): 2.2 min on 16 vCPUs (AMD EPYC).", "phono3py and FourPhonon, phonon Boltzmann transport with three-phonon scattering and randomly sampled four-phonon processes, after a fit of force constants to given forces (10 atoms, 810 three-phonon q-points): 5.5 min on 16 vCPUs (AMD EPYC).", "Together these used 13 vCPU-hours."]}}